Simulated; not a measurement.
{"formula": "Cr2O3", "space_group": "R-3c", "property": "a magnetic insulator's quasiparticle gap, and each spin's band edges", "method": {"name": "spin-polarised G₀W₀, starting from the crystal as relaxed in r²SCAN+U (U = 1 eV on Cr)", "program": "VASP 6.6.1; our DFT code", "settings": {"start": "r²SCAN"}, "as_run": ["G₀W₀ from r²SCAN, by VASP, on its structure and magnetic order from r²SCAN+U, with the screening's full dependence on frequency and without spin–orbit coupling or phonons. The d orbitals of Cr are filled as in the ground state, but neither r²SCAN nor G₀W₀ has a U.", "The shifts are those of like states in PBEsol+U, at the edges' k-points and others near them in energy. They are found in a fixed potential, so any reordering of the d orbitals is left out."], "by_quantity": ["band gap, least direct gap: G₀W₀ from r²SCAN", "band gap: G₀W₀ from r²SCAN with spin–orbit coupling"], "spin_orbit_shift_from": {"band gap": "PBEsol+U"}, "in_general": "One step of many-body perturbation theory corrects each spin's band edges, in the ground state's magnetic order. Multiplets and phonons are left out, as is spin–orbit coupling unless named. Against 15 magnets' measured, mostly optical gaps, G₀W₀ from r²SCAN missed by 0.35 eV on average. From HSE06 it was near for Mn²⁺, and otherwise 0.8–1.8 eV too wide. In one more, nearly gapless in r²SCAN, both were far too narrow. VASP calculates every self-energy. Our own scripts extrapolate its results in mesh and basis, carry the basis's effect from state to state by a fit, interpolate between k-points, and add spin–orbit shifts from r²SCAN+U, or else PBEsol+U.", "caveats": ["In tests on several magnets, a second GW code with other pseudopotentials gave gaps up to 0.6 eV wider or narrower, which the stated numerical error doesn't cover."]}, "notes": ["G₀W₀ from r²SCAN, by VASP, on its structure and magnetic order from r²SCAN+U, with the screening's full dependence on frequency and without spin–orbit coupling or phonons. The d orbitals of Cr are filled as in the ground state, but neither r²SCAN nor G₀W₀ has a U."], "structure": {"cell": {"a": 4.966, "c": 13.635}, "sites": [["Cr", "12c", 0, 0, 0.1525], ["O", "18e", 0.3057, 0, 0.25]], "relaxed_in": "r²SCAN+U (U = 1 eV on Cr)", "starting_structure": "a measured one from the Crystallography Open Database"}, "values": {"band_gap_by_G₀W₀_from_r²SCAN_in_eV": 3.45, "least_direct_gap_within_one_spin_by_G₀W₀_from_r²SCAN_in_eV": 3.5, "splitting_of_the_conduction_edge_between_the_spins_by_G₀W₀_from_r²SCAN_in_eV": 0, "splitting_of_the_valence_edge_between_the_spins_by_G₀W₀_from_r²SCAN_in_eV": 0, "edges_in_opposite_spins_by_G₀W₀_from_r²SCAN": false, "band_gap_of_the_r²SCAN_run_from_which_G₀W₀_starts_in_eV": 2.59, "margin_from_the_conduction_edge_up_to_the_lowest_empty_d_level_by_G₀W₀_from_r²SCAN_in_eV": 0, "band_gap_by_G₀W₀_from_r²SCAN_with_spin–orbit_coupling_in_eV": 3.44, "splitting_of_the_conduction_edge_between_the_spins_by_G₀W₀_from_r²SCAN_with_spin–orbit_coupling_in_eV": 0, "margin_from_the_conduction_edge_up_to_the_lowest_empty_d_level_by_G₀W₀_from_r²SCAN_with_spin–orbit_coupling_in_eV": 0}, "notes_on_the_results": {"notes": ["Band gap by G₀W₀: 3.45 eV, indirect, from a point near k = (0.17, 0.17, 0) to a point near k = (0, 0.37, 0.67). The least direct gap is 3.50 eV, at the zone-boundary point k = (0, 0.5, 1). Other k-points, in another valley or along a flat band, lie so near an edge in energy that whether the gap is direct is too close to tell. Here k is in the reciprocal axes of the conventional cell.", "By their charge within the atoms' spheres, at the nearest k-points that were calculated, the states at the top are 72% Cr d and 19% O p, and those at the bottom 82% Cr d. In these runs r²SCAN's own gap is 2.59 eV. The electrons' permittivity ε∞, in the RPA on r²SCAN's orbitals, is 6.2 on the finest mesh. The quasiparticles' weights Z are 0.70 at the top and 0.70 at the bottom.", "Convergence: meshes of 8 and 16 k-points, with the screening and the empty bands cut off at 100 eV, put the two edge states 3.78 eV apart. Extrapolating the mesh changes that by −0.01 eV, and extrapolating the basis by −0.32 eV. These steps are numerical, and only their sum is G₀W₀'s gap. The basis's effect was found on a coarse mesh, with cutoffs of up to 400 eV, and carried to these states by a fit on their orbitals. The gap's numerical error is about ±0.09 eV, mostly from the basis.", "With spin–orbit coupling and the spins along c, the gap is 3.44 eV. The shifts are those of like states in PBEsol+U, at the edges' k-points and others near them in energy. They are found in a fixed potential, so any reordering of the d orbitals is left out. Self-consistent r²SCAN+U was tried first, but didn't finish, or didn't reach this state or find its like levels."], "on_the_method": {"caveats": ["The gap's numerical error is about ±0.09 eV, mostly from the basis."], "uncertainty_of_the_calculation": {"band gap": "0.09 eV"}}}, "run_times": {"this_calculation": ["Our DFT code, r²SCAN+U single point with band energies (10 atoms, 432 k-points, bands at 2 k-points, spin-polarised): 36 s on 4 vCPUs (Intel Xeon)."]}}